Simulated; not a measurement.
{"formula": "AgBi2Se3Cl", "space_group": "P2_1/m", "property": "point defect", "of": {"defect": "O on Cl's site"}, "method": {"name": "HSE06 supercell at one k-point, with the atoms held where r²SCAN+rVV10 left them after a search in PBEsol, and corrected for its size", "program": "VASP 6.6.1, with our DFT code for the band gap and the permittivities, and pydefect 0.10.1 for the correction"}, "notes": ["Charges from +1 to −1 were calculated, in a supercell of 56 atoms whose images lie 11.5 Å apart. There, at one mean-value k-point, away from Γ, VASP relaxed ten defect structures with PBEsol, and then, with r²SCAN+rVV10, the best at each charge that the defect held. A relaxation stops, often at its first step in the second functional, once it is predicted to gain under 4 meV more in the first or 8 meV in the second, and that gain is counted. One that runs out of steps may have up to 50 meV left. The size correction (after Kumagai and Oba) uses a static permittivity of 21 to 115 by axis.", "Only the nearest neighbours are listed, so longer bonds may be left out.", "A shallow level's depth isn't the hybrid's own, since the model takes its mass and permittivity from the study in r²SCAN.", "The remaining notes are on the crystal's structure and ground state.", "r²SCAN+rVV10 puts Cu's and Ag's filled d levels too high, so such a compound's gap is typically 0.6 to 1.1 eV too narrow, and can close.", "With spin–orbit coupling a gap in r²SCAN+rVV10 is usually too narrow, so it needn't be nearer the real one than the gap without."], "caution": "Some of these results are doubtful; see the notes after them.", "structure": {"cell": {"a": 8.025, "b": 4.105, "c": 11.145, "beta": 104.13}, "sites": [["Ag", "2e", 0.0488, 0.25, 0.4136], ["Bi", "2e", 0.1912, 0.25, 0.9329], ["Bi", "2e", 0.5334, 0.25, 0.3425], ["Se", "2e", 0.0458, 0.25, 0.151], ["Se", "2e", 0.2024, 0.25, 0.6649], ["Se", "2e", 0.69, 0.25, 0.5884], ["Cl", "2e", 0.5948, 0.25, 0.9021]], "relaxed_in": "r²SCAN+rVV10", "starting_structure": "a measured one from the Crystallography Open Database"}, "values": {"host_band_gap_eV": 1.1, "stable_charges": [0, -1], "transition_levels": [{"charges": "0/-1", "above_valence_band_eV": 0.0, "below_conduction_band_eV": 1.1, "kind": "shallow acceptor"}]}, "ground_state": {"method": "r²SCAN+rVV10", "program": "our DFT code", "energy_above_hull_meV_per_atom": 0, "magnetic_order": "none"}, "notes_on_the_results": {"notes": ["VASP then ran HSE06 on two of the defect's structures and on the perfect cell, with the atoms held. Those are the states that were stable in r²SCAN or might become so, and the hybrid hasn't tested any other charge. The valence-band top is the perfect cell's highest level, moved by r²SCAN's step from its k-point to the true top, and the gap of 1.1 eV is HSE06's by our DFT code. These values leave out spin–orbit coupling, which narrows the ground state's gap by 0.23 eV.", "As the Fermi level rises through the gap, the defect's charge goes from 0 to −1. (0/−1) is shallow: no deeper state of its hole was found, and a hydrogen-like model with a calculated band mass of 0.56 free-electron masses binds it by under 0.01 eV. No positive state was found to be stable in the gap.", "Counting from the valence-band top, the study from r²SCAN+rVV10's energies, in the same gap, has (0/−1) shallow, under 0.01 eV from the valence-band top by a hydrogen-like model.", "At a charge of −1, it has 3 Bi at 2.14 to 3.52 Å and 2 Cl at 3.28 to 3.31 Å, where Cl had 5 Bi at 3.00 to 3.37 Å, 1 Se at 3.58 Å and 2 Cl at 3.59 Å (of which 2 Bi are now 4.10 Å away and 1 Se is now 4.27 Å away), and lies 0.9 Å off the site.", "In HSE06 some of the charge is in a band at a charge of 0, so that state is left out.", "These further numbers aren't settled. A state at a charge of 0 isn't counted, since some of the charge is in a band. If it is counted, then by HSE06's own states, at 0 and −1, (0/−1) lies 0.04 eV inside the valence band. The energy of so spread a hole depends on the cell. At its one k-point, the perfect crystal's highest filled level lies 0.18 eV below the valence-band top, and the hole gains up to 0.09 eV by exchange with itself."], "on_the_method": {"known_error": "Only two deep acceptors' levels were checked, which were 0.06 and 0.13 eV deeper than measured."}}, "run_times": {"this_property": ["Our DFT code, r²SCAN single point (14 atoms, 30 k-points): 15 s on 4 vCPUs (AMD EPYC).", "Our DFT code, r²SCAN single point (14 atoms, 120 k-points): 10 s on 16 vCPUs (AMD EPYC).", "Our DFT code, r²SCAN single point with band energies, 2 runs (14 atoms, 70 k-points): 16 s (bands at 79 k-points) and 20 s (bands at 134 k-points) on 16 vCPUs (AMD EPYC).", "Our DFT code, r²SCAN single point with band energies, 3 runs (14 atoms, 70 k-points): from 20 s (bands at 5 k-points) to 22 s (bands at 10 k-points) on 4 vCPUs (AMD EPYC), summing to 63 s.", "Our DFT code, HSE06 single point with band energies (14 atoms, 48 k-points, bands at 6 k-points): 5.1 min on 16 vCPUs (AMD EPYC).", "Our DFT code, HSE06 single point (14 atoms, 48 k-points): 3.6 min on 16 vCPUs (AMD EPYC).", "Our DFT code, r²SCAN single point with band energies (14 atoms, 70 k-points, bands at 4 k-points): 19 s on 4 vCPUs (AMD EPYC).", "Our DFT code, r²SCAN DFPT Γ-point phonons, permittivity and Born charges with their ground state (14 atoms, 70 k-points, 270-point k-mesh for the density and further k-points of its own for the field's response): 5.3 min on 16 vCPUs (AMD EPYC).", "Our DFT code, r²SCAN DFPT Γ-point phonons with their ground state (14 atoms, 240 k-points): 2.6 min on 16 vCPUs (AMD EPYC).", "pydefect, finite-size charge corrections, 10 runs: 2 to 4 s each on 4 vCPUs, summing to 29 s.", "Its runs, timed or not, include those on the perfect crystal, and the semilocal search for the defect's structures."]}}